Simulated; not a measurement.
{"formula": "MgPd5Au6", "space_group": "Cmmm", "property": "Mössbauer parameters", "of": {"nucleus": "197Au"}, "method": {"name": "r²SCAN", "program": "dft", "known_error": "Those of linear gold(I) were 11 to 38% too small, and those of square-planar gold(III) up to 1.9 mm/s off, most of all where the measured one is near zero."}, "notes": ["Spin–orbit coupling is left out, which can move the gradients at and beside Au. In our tests it moved some heavy elements' by next to nothing, and Bi's in Bi₂Se₃ by over half.", "Where the asymmetry is near 1, the signs and Vzz's axis say little."], "values": {"sites": {"Au1": {"isomer_shift_mm_per_s": null, "quadrupole_splitting_mm_per_s": -0.73, "Vzz_1e21_V_per_m2": -6.15, "asymmetry": 0.85, "Vzz_axis": "along b"}, "Au2": {"isomer_shift_mm_per_s": null, "quadrupole_splitting_mm_per_s": 0.66, "Vzz_1e21_V_per_m2": 6.14, "asymmetry": 0.25, "Vzz_axis": "along its bonds to Mg and Pd"}}}, "structure": {"cell": {"a": 4.066, "b": 12.125, "c": 7.909}, "sites": [["Mg", "2a", 0, 0, 0], ["Pd", "2d", 0, 0, 0.5], ["Pd", "4i", 0, 0.3359, 0], ["Pd", "4j", 0, 0.3341, 0.5], ["Au", "4l", 0, 0.5, 0.2508], ["Au", "8n", 0, 0.167, 0.2501]], "relaxed_in": "r²SCAN", "starting_structure": "a calculated one from the Alexandria database"}, "ground_state": {"method": "r²SCAN", "program": "dft", "energy_above_hull_meV_per_atom": 3, "magnetic_order": "none"}, "notes_on_the_results": {"notes": ["The parameters are for atoms at rest. Velocities are for the γ ray of 77.3 keV. The splitting has the sign of eQVzz, for the ground level's tabulated quadrupole moment Q of +547 mb (Stone, IAEA, INDC(NDS)-0833, 2021). A site's number counts its element's sites in the structure's order.", "At Au1 the isomer shift comes out as +1.02 mm/s.", "At Au2 the isomer shift comes out as +0.73 mm/s.", "By Löwdin's projections in the DFT code, Au1's d orbitals hold 9.76 electrons, and dxy + dx²−y² − (dxz + dyz)/2 − dz² is +0.01, with z along the axis of Vzz; Au2's d orbitals hold 9.75 electrons, and dxy + dx²−y² − (dxz + dyz)/2 − dz² is −0.01, with z along the axis of Vzz. These counts move charge from anions to cations, so they compare only between sites with like neighbours, and to about 0.03 electron. A positive imbalance makes Vzz more positive, but uneven p orbitals, which aren't counted, often outweigh it.", "The isomer shift is against a source in Pt, from the density at the nucleus by a straight line that is fitted to the measured shifts of 12 sites. It misses those by nearly a fifth of their range, so the shift isn't given as a value."]}, "run_times": {"this_property": ["r²SCAN single point with electric field gradients (12 atoms, 960 k-points): 2.6 min on 4 vCPUs (Intel Xeon).", "r²SCAN single point with electric field gradients on a coarser k-mesh as a check (12 atoms, 432 k-points): 38 s on 4 vCPUs (Intel Xeon).", "r²SCAN single point (12 atoms, 432 k-points): 57 s on 4 vCPUs (AMD EPYC).", "Together these used 17 vCPU-minutes."]}}